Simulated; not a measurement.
{"formula": "KGaThCl6", "space_group": "P-31c", "property": "band gap", "method": {"name": "HSE06, without phonons or spin–orbit coupling, but for the values that name the coupling", "program": "dft"}, "notes": ["The change that spin–orbit coupling makes to the gap is from HSE06 made self-consistent with it."], "structure": {"cell": {"a": 7.577, "c": 11.68}, "sites": [["K", "2c", "1/3", "2/3", 0.25], ["Ga", "2b", 0, 0, 0], ["Th", "2d", "2/3", "1/3", 0.25], ["Cl", "12i", 0.0409, 0.3692, 0.6215]], "relaxed_in": "r²SCAN+rVV10", "starting_structure": "a calculated one from the Alexandria database"}, "values": {"band_gap_eV": 4.64, "gap_type": "indirect, but nearly direct", "valence_top_at": "Γ", "conduction_bottom_at": "M", "least_direct_gap_eV": 4.66, "least_direct_gap_at": "Γ", "band_gap_with_spin_orbit_eV": 4.63, "gap_type_with_spin_orbit": "indirect", "least_direct_gap_with_spin_orbit_eV": 4.67}, "ground_state": {"method": "r²SCAN+rVV10", "program": "dft", "energy_above_hull_meV_per_atom": 123, "band_gap_eV": 3.88, "band_gap_with_spin_orbit_eV": 3.82, "magnetic_order": "none"}, "notes_on_the_results": {"on_the_method": {"known_error": "In our tests on ten ionic halides to which it gave 4 to 6 eV, HSE06 was 1.1 to 2.6 eV narrower than the measured band gap."}}, "run_times": {"this_property": ["HSE06 single point with band energies (18 atoms, 12 k-points, bands at 3 k-points): 37 s on 16 vCPUs (Intel Xeon).", "HSE06 single point (18 atoms, 12 k-points): 13 s on 16 vCPUs (Intel Xeon).", "HSE06+SOC single point (18 atoms, 12 k-points): 68 s on 16 vCPUs (Intel Xeon).", "Together these used 31 vCPU-minutes."]}}